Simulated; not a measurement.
{"formula": "C17H14CuN5S", "space_group": "P-1", "property": "effective masses", "method": {"name": "r²SCAN+rVV10 without spin–orbit coupling or phonons, as the bare bands' conductivity masses, averaged over each edge's carriers at 300 K", "program": "The DFT code and BoltzTraP2 26.3.1"}, "notes": ["A carrier's mass is the harmonic mean over directions.", "The distance to the next band is the least at one k-point, among the states within 0.1 eV of the edge.", "A density-of-states mass gives the effective density of states at 300 K, and can lie under the conductivity mass where a band isn't parabolic.", "Values are capped at 50 mₑ. A heavier mass is only rough, and the interpolation's noise can make it far too light.", "The remaining notes are on the crystal's structure and ground state.", "r²SCAN+rVV10 puts Cu's and Ag's filled d levels too high, so such a compound's gap is typically 0.6 to 1.1 eV too narrow, and can close."], "caution": "Some of these results are doubtful; see the notes after them.", "values": {"electron_mass_mₑ": 3.9, "electron_masses_by_direction_mₑ": {"at 3° from a": 2.1, "at 2° from the normal to the ac plane": 4.0, "at 2° from the normal to the ab plane": 34}, "electron_mass_within_layers_mₑ": 4.0, "electron_density_of_states_mass_mₑ": 3.5, "effective_density_of_conduction_states_at_300_K_per_cm3": 1.6e+20, "conduction_bottom_at": "Γ", "distance_to_the_next_conduction_band_eV": 0.12, "hole_mass_mₑ": 38, "hole_masses_by_direction_mₑ": {"at 19° from the normal to the bc plane": 20, "at 8° from c": 39, "at 4° from the normal to the ac plane": "over 50"}, "hole_mass_within_layers_mₑ": 32, "hole_density_of_states_mass_mₑ": 10, "effective_density_of_valence_states_at_300_K_per_cm3": 8.2e+20, "valence_top_at": "Γ", "distance_to_the_next_valence_band_eV": 0.16}, "structure": {"cell": {"a": 7.349, "b": 9.634, "c": 12.337, "alpha": 85.67, "beta": 73.87, "gamma": 69.6}, "sites": [["Cu", "2i", 0.1626, 0.0887, 0.1516], ["C", "2i", 0.0134, 0.5219, 0.7662], ["C", "2i", 0.0517, 0.2352, 0.484], ["C", "2i", 0.0775, 0.8926, 0.3495], ["C", "2i", 0.0783, 0.1163, 0.5563], ["C", "2i", 0.0797, 0.3699, 0.748], ["C", "2i", 0.0829, 0.5741, 0.843], ["C", "2i", 0.1369, 0.6542, 0.4907], ["C", "2i", 0.1415, 0.7042, 0.9546], ["C", "2i", 0.1815, 0.9152, 0.6522], ["C", "2i", 0.2097, 0.2713, 0.8057], ["C", "2i", 0.2158, 0.474, 0.8994], ["C", "2i", 0.2658, 0.782, 0.3256], ["C", "2i", 0.2801, 0.3214, 0.8832], ["C", "2i", 0.2933, 0.6627, 0.3971], ["C", "2i", 0.3927, 0.5126, 0.0372], ["C", "2i", 0.4024, 0.9285, 0.9266], ["C", "2i", 0.4434, 0.9543, 0.4845], ["N", "2i", 0.0078, 0.0199, 0.2914], ["N", "2i", 0.0392, 0.7172, 0.8798], ["N", "2i", 0.242, 0.9911, 0.5596], ["N", "2i", 0.25, 0.5614, 0.97], ["N", "2i", 0.2866, 0.9734, 0.0142], ["H", "2i", 0.0265, 0.3267, 0.6892], ["H", "2i", 0.0928, 0.4023, 0.2752], ["H", "2i", 0.1717, 0.2419, 0.4115], ["H", "2i", 0.1403, 0.7953, 1.0011], ["H", "2i", 0.1634, 0.5593, 0.5448], ["H", "2i", 0.2547, 0.153, 0.7911], ["H", "2i", 0.282, 0.8129, 0.6753], ["H", "2i", 0.3505, 0.5975, 0.1023], ["H", "2i", 0.3765, 0.2442, 0.9297], ["H", "2i", 0.3849, 0.7901, 0.2533], ["H", "2i", 0.3824, 0.4106, 0.0795], ["H", "2i", 0.4385, 0.5741, 0.38], ["H", "2i", 0.4335, 0.9749, 0.3976], ["H", "2i", 0.4774, 0.1639, 0.5094], ["S", "2i", 0.4302, 0.1345, 0.1939]], "relaxed_in": "r²SCAN+rVV10", "starting_structure": "a measured one from the Crystallography Open Database"}, "ground_state": {"method": "r²SCAN+rVV10", "program": "dft", "energy_above_hull_meV_per_atom": 193, "magnetic_order": "none"}, "notes_on_the_results": {"notes": ["Holes, whose edge lies at Γ: 20.5 mₑ at 19° from the normal to the bc plane, 38.9 at 8° from c and 240 at 4° from the normal to the ac plane, with a harmonic mean of 38.1. Within the layers the mass runs from 21.4 mₑ at 23° from the normal to the bc plane to 62 at 13° from [1−11], with a harmonic mean of 31.9, or 30.0 with the heavier counted as 50. Their density-of-states mass, with all bands and valleys, is 10.2 mₑ. At the edge's own wavevector, the next band lies 0.20 eV lower. Among the states within 0.1 eV of the edge, that vertical distance falls to about 0.16 eV.", "The gap of these bands, 1.65 eV, is well under HSE06's with spin–orbit coupling, 2.83, so their edges may be other states than the real ones, or have other shapes."], "on_the_method": {"known_error": "We have no test on bands as narrow as its electrons' and holes', whose masses depend strongly on the functional, and whose real carriers often hop as small polarons."}}, "run_times": {"this_property": ["r²SCAN+rVV10 single point with band energies, 4 runs (76 atoms, 12 k-points): from 25 s (bands at 46 k-points) to 1.7 min (bands at 320 k-points) on 16 vCPUs (AMD EPYC), summing to 4.6 min.", "BoltzTraP2, band interpolation and Boltzmann transport (76 atoms, 6 bands, 306 irreducible k-points): 3 s on 4 vCPUs (AMD EPYC).", "Together these used 74 vCPU-minutes."]}}